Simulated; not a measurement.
{"formula": "Y4IrTeSe2", "space_group": "P2/m", "property": "magnetic moments under pressure", "method": {"name": "r²SCAN+rVV10, from cells of slightly less and more volume with the shape and atoms relaxed, at 0 K", "program": "dft", "known_error": "In our tests of r²SCAN on three strongly magnetic metals, the net moment's fall with pressure was within 12% of the measured one in two of them, but three times too small in YFe₂, and in 29 crystals whose d ln m/d ln V was 1 or more, another meta-GGA found no magnetic order in half, and typically differed by a factor of two in the rest."}, "notes": ["The values leave out spin–orbit coupling."], "caution": "The crystal's structure or ground state is in some doubt; see the notes after the results.", "values": {"log_moment_slope_with_log_volume": 5.25, "hydrostatic_bulk_modulus_GPa": 68.5}, "structure": {"cell": {"a": 7.244, "b": 4.066, "c": 7.343, "beta": 108.83}, "sites": [["Y", "2m", 0.2457, 0, 0.7794], ["Y", "2n", 0.2316, 0.5, 0.2212], ["Ir", "1a", 0, 0, 0], ["Te", "1f", 0, 0.5, 0.5], ["Se", "1e", 0.5, 0.5, 0], ["Se", "1g", 0.5, 0, 0.5]], "relaxed_in": "r²SCAN+rVV10", "starting_structure": "a calculated one from the Alexandria database"}, "ground_state": {"method": "r²SCAN+rVV10", "program": "dft", "energy_above_hull_meV_per_atom": 75, "magnetic_order": "antiferromagnetic"}, "notes_on_the_results": {"notes": ["With 2% less and more volume (steps of 0.02 in ln V), and the shape and atoms relaxed, in the same magnetic order, the pressure changes by +1.44 and −1.30 GPa, which is a bulk modulus of 68.5 GPa. Each 1% of volume changes a by 0.34%, b by 0.29% and c by 0.40%, and the angles too.", "The integral of the spin density's size, which is 0.17 μB per atom, changes by −10.87% when squeezed and by +10.13% when stretched, so d ln m/d ln V is 5.25.", "The remaining notes are on the crystal's structure and ground state.", "Only some starts reach its moments, and DFT often gives such a metal moments that the real one lacks, so this one's may not be real."]}, "run_times": {"this_property": ["r²SCAN+rVV10 relaxation in a fixed cell, 9 runs (16 atoms, 216 k-points, spin-polarised): from 35 s (1 step) to 2.6 min (4 steps) on 16 vCPUs (Intel Xeon), summing to 14 min."]}}